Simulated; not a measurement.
{"formula": "Ag6AuSn", "space_group": "P-6m2", "property": "relaxed structure and formation energy", "method": {"name": "r²SCAN", "program": "dft", "known_error": "On alloys and other crystals with few anions or none in our tests, it missed measured formation enthalpies by 0.05 eV per atom and volumes by 1.5% on average. Its competing phases and elements may have used any of our builds. Put on one zero, their energies agreed within 0.13 meV per atom in nine of ten, but about one magnetic run in fifty ended in another state."}, "notes": ["A learned potential took the relaxation's first steps, and DFT finished it. No distortion of lower symmetry was looked for, except any that an order of spins or orbitals brings, so the crystal may be unstable against one.", "The values with spin–orbit coupling rest on a further run, with no atom moved. All the others leave it out.", "The hull is built from a list of measured and predicted phases of these elements, in the same method. Most of those were relaxed by a learned potential and then loosely by DFT, which in a few left the potential's cell as it was.", "In our tests the cohesive energies of 22 transition metals missed by 0.4 eV per atom on average, and a compound carries its elements' errors in proportion.", "The states at the Fermi level are averaged over about 0.1 eV.", "A label such as Ag1 counts that element's sites, in the structure's order.", "The formation energy is relative to fcc Ag, fcc Au and grey Sn.", "r²SCAN puts grey tin, the reference for Sn, about 0.1 eV per atom too far below white tin, the metal (against the real difference in Mehl et al., arXiv:2010.07168). So a metal's formation energy can be about 0.1 eV too high for each Sn atom, as our fit to measured intermetallics also finds, with a wide scatter. That changes its energy above the hull only where elemental Sn is a competing phase."], "values": {"formation_energy_eV_per_atom": -0.015, "energy_above_hull_meV_per_atom": 20, "cohesive_energy_eV_per_atom": 3.0, "band_gap_eV": 0.0, "states_at_fermi_level_per_eV_per_atom": 0.25, "unenhanced_sommerfeld_coefficient_mJ_per_K2_per_mol_of_atoms": 0.59, "density_g_per_cm3": 11.09, "volume_Å3_per_atom": 18.03, "magnetic_order": "none", "formation_energy_with_spin_orbit_eV_per_atom": -0.012, "band_gap_with_spin_orbit_eV": 0.0, "states_at_fermi_level_with_spin_orbit_per_eV_per_atom": 0.26, "dimensions_of_bonding": 3, "is_polar": false, "nearest_neighbours_Å": {"Ag–Ag": 2.9, "Ag–Au": 2.94, "Ag–Sn": 2.94}, "neighbours": {"Ag1": "8 Ag (2 at 2.90, 4 at 2.94 and 2 at 2.98 Å), 2 Au at 2.94 Å and 2 Sn at 2.96 Å [anticuboctahedron]", "Ag2": "8 Ag (2 at 2.93, 4 at 2.94 and 2 at 2.95 Å), 2 Sn at 2.94 Å and 2 Au at 2.95 Å [anticuboctahedron]", "Au": "12 Ag (6 at 2.94 and 6 at 2.95 Å) [anticuboctahedron]", "Sn": "12 Ag (6 at 2.94 and 6 at 2.96 Å) [anticuboctahedron]"}, "lowest_mixture_of_other_formulas": [{"formula": "Ag", "share_of_atoms": 0.417}, {"formula": "Ag8Au", "space_group": "I4/mmm", "share_of_atoms": 0.375, "formation_energy_eV_per_atom": -0.03, "structure_is_from": "Alexandria"}, {"formula": "Au2Sn3", "space_group": "Pnma", "share_of_atoms": 0.208, "formation_energy_eV_per_atom": -0.115, "structure_is_from": "our own calculations"}], "energy_above_that_mixture_meV_per_atom": 20}, "structure": {"cell": {"a": 5.877, "c": 4.821}, "sites": [["Ag", "3j", 0.5023, 0.4977, 0], ["Ag", "3k", 0.8329, 0.1671, 0.5], ["Au", "1a", 0, 0, 0], ["Sn", "1d", "1/3", "2/3", 0.5]], "relaxed_in": "r²SCAN", "before_relaxation": {"source": "a calculated one from the Alexandria database", "space_group": "P-6m2", "cell": {"a": 5.922, "c": 4.911}, "sites": [["Ag", "3j", 0.5024, 0.4976, 0], ["Ag", "3k", 0.8329, 0.1671, 0.5], ["Au", "1a", 0, 0, 0], ["Sn", "1d", "1/3", "2/3", 0.5]]}}, "notes_on_the_results": {"notes": ["Another structure of this formula, one from OQMD in space group Pmm2, is level with the crystal, and has nearly the same volume.", "No lower state came from starting with parallel spins."]}, "run_times": {"relaxation_and_ground_state": ["The learned potential PET-MAD, first guess at the structure, which DFT may not use (8 atoms): 13 s on 4 vCPUs (Intel Xeon).", "r²SCAN single point, 5 runs (8 atoms): from 13 s (288 k-points, light settings) to 26 s (810 k-points) on 4 vCPUs (Intel Xeon), summing to 92 s.", "r²SCAN relaxation (8 atoms, 392 k-points, 4 steps): 26 s on 4 vCPUs (Intel Xeon).", "r²SCAN relaxation (8 atoms, 810 k-points, 4 steps): 17 s on 16 vCPUs (Intel Xeon).", "r²SCAN single point with band energies (8 atoms, 392 k-points, bands at 148 k-points): 50 s on 4 vCPUs (Intel Xeon).", "r²SCAN single point with density of states (8 atoms, 150 k-points, 1,200-point k-mesh for the density of states): 25 s on 4 vCPUs (Intel Xeon).", "r²SCAN+SOC single point with density of states (8 atoms, 150 k-points, 1,200-point k-mesh for the density of states): 17 s on 16 vCPUs (AMD EPYC).", "Together these used 23 vCPU-minutes."]}}